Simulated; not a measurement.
{"formula": "LiGaO2", "space_group": "Pna2_1", "property": "the band gap in LAK, TASK, mTASK or HLE17, semilocal stand-ins for a hybrid", "method": {"name": "a meta-GGA made for gaps, starting from the crystal as relaxed in r²SCAN", "program": "VASP 6.6.1", "settings": {"functional": "mTASK"}, "run_in": "mTASK", "in_general": "Each meta-GGA is self-consistent on the ground state's structure and magnetic order, without spin–orbit coupling. In our tests against measured gaps, mean errors for s–p semiconductors and wide-gap insulators were: TASK +0.1 and −0.5 eV, mTASK +0.4 and +0.5, LAK −0.2 and −2.4, HLE17 −0.3 and −1.7, and r²SCAN −0.6 and −2.5. All were low for oxides with empty d shells, and TASK averaged −0.7 in oxides and fluorides. VASP gives the levels, and our own scripts find the band edges. Any check in GPAW calls Libxc through a wrapper of our own for LAK and HLE17, and makes some of its PAW files afresh."}, "structure": {"cell": {"a": 5.394, "b": 6.35, "c": 5.007}, "sites": [["Li", "4a", 0.0821, 0.1243, 0], ["Ga", "4a", 0.0828, 0.6261, -0.0042], ["O", "4a", 0.07, 0.6133, 0.6258], ["O", "4a", 0.0911, 0.1374, 0.6053]], "relaxed_in": "r²SCAN", "starting_structure": "a measured one from the Crystallography Open Database"}, "values": {"band_gap_in_mTASK_in_eV": 5.43, "excess_of_the_least_direct_gap_over_the_band_gap_in_mTASK_in_eV": 0}, "notes_on_the_results": {"notes": ["Band gap in mTASK, by VASP, on the structure that r²SCAN gave: 5.43 eV, direct, at Γ.", "Band gap in r²SCAN itself, by our DFT code in the ground state: 3.97 eV, direct, at Γ."]}, "run_times": {"this_calculation": ["VASP, mTASK ground state and band-edge search (16 atoms, 54 k-points): 3.3 min on 16 vCPUs (AMD EPYC)."]}}